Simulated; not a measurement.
{"formula": "HfP2O7", "space_group": "Pa-3", "property": "effective masses", "method": {"name": "r²SCAN without spin–orbit coupling or phonons, as the bare bands' conductivity masses, averaged over each edge's carriers at 300 K", "program": "The DFT code and BoltzTraP2 26.3.1", "known_error": "We have no test on bands as narrow as its holes', whose masses depend strongly on the functional, and whose real carriers often hop as small polarons, while in our tests the electrons' masses of 12 semiconductors were 8% off HSE06's."}, "notes": ["The distance to the next band is the least at one k-point, among the states within 0.1 eV of the edge.", "Coordinates of k are in the reciprocal axes of the conventional cell.", "The remaining notes are on the crystal's structure and ground state.", "The gap in r²SCAN is typically 20 to 30% too narrow, by our tests."], "caution": "The crystal's structure or ground state is in some doubt; see the notes after the results.", "structure": {"cell": {"a": 8.427}, "sites": [["Hf", "4a", 0, 0, 0], ["P", "8c", 0.3922, 0.3922, 0.3922], ["O", "4b", 0.5, 0.5, 0.5], ["O", "24d", 0.0572, 0.7228, 0.4205]], "relaxed_in": "r²SCAN", "starting_structure": "a calculated one from the Materials Cloud three-dimensional crystals database, as copied in the data set Massive Atomic Diversity"}, "values": {"electron_mass_mₑ": 1.1, "electron_density_of_states_mass_mₑ": 2.2, "effective_density_of_conduction_states_at_300_K_per_cm3": 8.2e+19, "conduction_bottom_at": "Γ", "distance_to_the_next_conduction_band_eV": 0.0, "hole_mass_mₑ": 9.9, "hole_density_of_states_mass_mₑ": 21, "effective_density_of_valence_states_at_300_K_per_cm3": 2.4e+21, "valence_top_at": "near k = (0.33, 0, 0.2)", "distance_to_the_next_valence_band_eV": 0.0}, "ground_state": {"method": "r²SCAN", "program": "dft", "energy_above_hull_meV_per_atom": 18, "magnetic_order": "none"}, "notes_on_the_results": {"notes": ["Three bands meet at the conduction bottom.", "The remaining notes are on the crystal's structure and ground state.", "The crystal lies 18 meV per atom above another structure of this formula, one from the Materials Project in space group P2_1/c."]}, "run_times": {"this_property": ["r²SCAN single point with band energies, 5 runs (40 atoms, 3×3×3 k-mesh): from 9 s (bands at 11 k-points) to 67 s (bands at 320 k-points) on 16 vCPUs (AMD EPYC), summing to 3.4 min.", "r²SCAN single point with band energies (40 atoms, 3×3×3 k-mesh, bands at 1 k-point): 14 s on 4 vCPUs (AMD EPYC).", "BoltzTraP2, band interpolation and Boltzmann transport (40 atoms, 23 bands, 147 irreducible k-points): 5 s on 4 vCPUs (Intel Xeon).", "Together these used 55 vCPU-minutes."]}}